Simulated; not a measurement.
{"formula": "TiZnAl2", "space_group": "P4/mmm", "property": "plasma frequency and Fermi velocity", "method": {"name": "r²SCAN", "program": "The DFT code and BoltzTraP2 26.3.1", "known_error": "In our tests on 28 metals, its plasma frequencies missed the measured ones by 13% in the median and were mostly too high, most of all in the magnets Fe and FeSn, at 1.7 and 2.6 times the measured."}, "notes": ["BoltzTraP2 interpolated the bands from 308 irreducible k-points. The sums over the Fermi surface are at 300 K, without spin–orbit coupling. The plasma frequency is Drude's, unscreened. All electrons are taken to have one mean free path λ, which isn't calculated. Correlations that make electrons heavier are left out."], "structure": {"cell": {"a": 3.947, "c": 3.862}, "sites": [["Ti", "1a", 0, 0, 0], ["Zn", "1c", 0.5, 0.5, 0], ["Al", "2e", 0, 0.5, 0.5]], "relaxed_in": "r²SCAN", "starting_structure": "a calculated one from the Materials Project"}, "values": {"plasma_frequency_eV": 5.14, "rms_fermi_velocity_1e5_m_per_s": 7.17, "resistivity_times_mean_free_path_1e-16_ohm_m2": 14.3, "lowest_plasma_frequency_eV": 5.01, "highest_plasma_frequency_eV": 5.39, "resistivity_times_mean_free_path_along_best_axis_1e-16_ohm_m2": 13.1, "resistivity_times_mean_free_path_along_worst_axis_1e-16_ohm_m2": 15.0}, "ground_state": {"method": "r²SCAN", "program": "dft", "energy_above_hull_meV_per_atom": 0, "magnetic_order": "none"}, "notes_on_the_results": {"notes": ["The plasma frequency is 5.01 eV in the ab plane and 5.39 along c, with a root mean square of 5.14. On their own k-mesh, these sums have 0.30 states per eV and atom at the Fermi level.", "The resistivity times λ is 15.0 × 10⁻¹⁶ Ω m² in the ab plane and 13.1 along c, with a harmonic mean of 14.3."]}, "run_times": {"this_property": ["r²SCAN single point with band energies, 3 runs (4 atoms, 686 k-points): from 11 s (bands at 128 k-points) to 13 s (bands at 308 k-points) on 4 vCPUs (AMD EPYC), summing to 36 s.", "BoltzTraP2, band interpolation and Boltzmann transport, 2 runs (4 atoms, 2 bands): 6 s (128 irreducible k-points) and 6 s (308 irreducible k-points) on 4 vCPUs (Intel Xeon).", "Together these used 3.2 vCPU-minutes."]}}